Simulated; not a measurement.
{"formula": "Na2ZnSn2S6", "space_group": "Fdd2", "property": "relaxed structure and ground state", "method": {"name": "LDA", "program": "dft", "in_general": "The crystal is relaxed with density functional theory in a plane-wave PAW code, using LDA, the local density approximation, with spin. DFT starts from a learned potential's guess (PET-MAD or PET-OMat) where that lies near the starting structure, and from the starting structure too where the guess goes far. A few collinear magnetic orders are tried wherever a moment survives, and the relaxation keeps the starting symmetry unless such an order lowers it. All this is at 0 K, for perfectly ordered crystals, without zero-point energy, spin–orbit coupling, a Hubbard U or long-range dispersion forces.", "caveats": ["Its PAW files were made for PBE, and in tests two programs' LDA formation energies typically differed by 0.01 eV per atom, and by 0.02 in oxides."]}, "structure": {"cell": {"a": 12.823, "b": 23.042, "c": 7.094}, "sites": [["Na", "16b", 0.0797, 0.2012, 0], ["Zn", "8a", 0, 0, 0.2317], ["Sn", "16b", 0.1221, 0.1106, 0.5112], ["S", "16b", 0.033, 0.4198, 0.5482], ["S", "16b", 0.0558, 0.3619, 0.0788], ["S", "16b", 0.1039, 0.263, 0.6671]], "relaxed_in": "LDA", "starting_structure": "a measured one from the Crystallography Open Database", "before_relaxation": {"space_group": "Fdd2", "cell": {"a": 12.951, "b": 23.58, "c": 7.285}, "sites": [["Na", "16b", 0.0803, 0.2028, 0], ["Zn", "8a", 0, 0, 0.2381], ["Sn", "16b", 0.1234, 0.1115, 0.511], ["S", "16b", 0.0374, 0.4209, 0.5546], ["S", "16b", 0.0545, 0.364, 0.0696], ["S", "16b", 0.1035, 0.266, 0.6728]]}}, "values": {"volume_Å3_per_atom": 23.82, "density_g_per_cm3": 3.43, "formation_energy_eV_per_atom": -0.713, "band_gap_eV": 1.63, "least_direct_gap_eV": 1.63, "magnetic_order": "none"}, "measured": ["Measured at an unlisted temperature: a = 12.951 Å, b = 23.580 Å and c = 7.285 Å (Yohannan and Vidyasagar, Journal of Solid State Chemistry, 2016; COD 1561496). The relaxed volume is 5.8% smaller. In the measured cell, the relaxed fractional coordinates put every atom within 0.10 Å of its measured place."], "notes_on_the_results": {"notes": ["Relaxed Na₂ZnSn₂S₆: space group Fdd2, 22 atoms in the primitive cell, 23.82 Å³ per atom, 3.43 g/cm³", "Neighbours: Na has 5 S at 2.76 to 3.16 Å [2 more S at 3.75 to 3.76 Å]. Zn has 4 S (2 at 2.30 and 2 at 2.31 Å) [ZnS₄ tetrahedron]. Sn has 4 S (2 at 2.37, 1 at 2.42 and 1 at 2.44 Å) [SnS₄ tetrahedron, angles 100 to 117°]. S1 has 1 Zn at 2.30 Å, 1 Sn at 2.37 Å (Zn–S–Sn 101°) and 2 Na at 2.85 and 3.16 Å. S2 has 2 Sn at 2.42 and 2.44 Å (100° apart) and 1 Na at 2.80 Å. S3 has 1 Zn at 2.31 Å, 1 Sn at 2.37 Å (Zn–S–Sn 100°) and 2 Na at 2.76 and 2.78 Å. The shortest Na–Sn distance is 3.54 Å, Zn–Sn 3.59 Å and Sn–Sn 3.72 Å.", "Formation energy: −0.713 eV per atom, from bcc Na (space group Im-3m), hcp Zn (space group P6_3/mmc), white Sn (space group I4_1/amd; LDA puts this form 18 meV per atom lower than grey Sn) and orthorhombic S₈ (space group Fddd).", "Magnetism: no moments survive from a start with parallel spins.", "Band gap (LDA): 1.63 eV, direct, at Γ."]}, "run_times": {"this_calculation": ["LDA single point, 2 runs (22 atoms): 20 s (20 k-points, spin-polarised) and 22 s (81 k-points) on 4 vCPUs (AMD EPYC).", "LDA relaxation (22 atoms, 20 k-points, 7 steps): 28 s on 4 vCPUs (AMD EPYC).", "LDA single point with band energies, 2 runs (22 atoms, 20 k-points): 11 s (bands at 4 k-points) and 20 s (bands at 27 k-points) on 4 vCPUs (AMD EPYC).", "Together these used 6.7 vCPU-minutes."]}}